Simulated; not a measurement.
{"formula": "BaCrP2O7", "space_group": "P-1", "property": "infrared spectrum", "method": {"name": "r²SCAN+U (U = 1 eV on Cr), from the harmonic vibrations at Γ and the Born charges, with those charges from Berry phases, and with the electronic permittivity in HSE06", "program": "dft", "known_error": "In our tests of r²SCAN on 200 measured infrared and Raman lines of 41 crystals, half of the frequencies were within 1.6% and nine in ten within 7%, soft ones worst, but no intensity was compared with a measurement; none of those tests was on a magnet."}, "notes": ["In our tests HSE06's electronic permittivity was 5% below the measured one in MnO, and 7 to 25% below PBEsol+U's in four oxides.", "By symmetry, the optical modes are 33Ag, seen in Raman spectra alone; and 30Au, seen in infrared spectra alone.", "Only a few kinds of bond are examined in naming a mode's motion, so it may also stretch others.", "The lines are at their harmonic, transverse frequencies. Stability away from Γ wasn't calculated. Intensities are areas, averaged over directions and for a mole of the formula as it's written. A relative one has the largest as 100, and is null where symmetry forbids the line. Only the main shares of the kinetic energy are given.", "The remaining notes are on the crystal's structure and ground state.", "In our tests on oxides, the gap in r²SCAN with a U missed measured ones by 0.5 eV on average, and was about as often too wide as too narrow.", "r²SCAN+U can choose the wrong magnetic order, or give one to a crystal that really has none."], "caution": "Some of these results are doubtful; see the notes after them.", "values": {"infrared_active_lines": 30, "strongest_line_cm-1": 1045, "its_intensity_km_per_mol": 1015, "total_intensity_km_per_mol": 7017, "highest_polar_longitudinal_frequency_cm-1": 1258, "lines": [{"frequency_cm-1": 51, "symmetry": "Ag", "relative_intensity": null, "raman_active": true, "kinetic_energy": "Ba 50%, O 28%"}, {"frequency_cm-1": 64, "symmetry": "Au", "relative_intensity": 6, "raman_active": false, "kinetic_energy": "Ba 41%, O 39%"}, {"frequency_cm-1": 75, "symmetry": "Ag", "relative_intensity": null, "raman_active": true, "kinetic_energy": "Ba 67%, O 16%"}, {"frequency_cm-1": 84, "symmetry": "Ag", "relative_intensity": null, "raman_active": true, "kinetic_energy": "Ba 39%, Cr 31%, O 21%"}, {"frequency_cm-1": 93, "symmetry": "Au", "relative_intensity": 7, "raman_active": false, "kinetic_energy": "Ba 52%, O 32%"}, {"frequency_cm-1": 107, "symmetry": "Ag", "relative_intensity": null, "raman_active": true, "kinetic_energy": "Ba 35%, O 30%, Cr 24%"}, {"frequency_cm-1": 111, "symmetry": "Ag", "relative_intensity": null, "raman_active": true, "kinetic_energy": "Ba 45%, O 39%"}, {"frequency_cm-1": 114, "symmetry": "Au", "relative_intensity": 0, "raman_active": false, "kinetic_energy": "O 74%, Cr 16%", "motion": "turns P₂O₇ groups"}, {"frequency_cm-1": 125, "symmetry": "Ag", "relative_intensity": null, "raman_active": true, "kinetic_energy": "O 33%, Cr 28%, Ba 23%"}, {"frequency_cm-1": 130, "symmetry": "Au", "relative_intensity": 0, "raman_active": false, "kinetic_energy": "O 42%, Cr 40%"}, {"frequency_cm-1": 134, "symmetry": "Ag", "relative_intensity": null, "raman_active": true, "kinetic_energy": "O 45%, Ba 21%, Cr 19%"}, {"frequency_cm-1": 140, "symmetry": "Ag", "relative_intensity": null, "raman_active": true, "kinetic_energy": "O 84%", "motion": "bends P₂O₇ groups"}, {"frequency_cm-1": 145, "symmetry": "Au", "relative_intensity": 14, "raman_active": false, "kinetic_energy": "Ba 55%, O 30%"}, {"frequency_cm-1": 163, "symmetry": "Au", "relative_intensity": 15, "raman_active": false, "kinetic_energy": "O 43%, Cr 36%"}, {"frequency_cm-1": 171, "symmetry": "Au", "relative_intensity": 6, "raman_active": false, "kinetic_energy": "O 82%", "motion": "bends P₂O₇ groups"}, {"frequency_cm-1": 177, "symmetry": "Ag", "relative_intensity": null, "raman_active": true, "kinetic_energy": "O 62%, Cr 21%, P 17%"}, {"frequency_cm-1": 185, "symmetry": "Ag", "relative_intensity": null, "raman_active": true, "kinetic_energy": "O 68%, P 17%"}, {"frequency_cm-1": 196, "symmetry": "Ag", "relative_intensity": null, "raman_active": true, "kinetic_energy": "O 78%, P 18%"}, {"frequency_cm-1": 218, "symmetry": "Au", "relative_intensity": 2, "raman_active": false, "kinetic_energy": "O 82%", "motion": "bends P₂O₇ groups"}, {"frequency_cm-1": 227, "symmetry": "Au", "relative_intensity": 0, "raman_active": false, "kinetic_energy": "O 74%, P 21%", "motion": "turns P₂O₇ groups"}, {"frequency_cm-1": 229, "symmetry": "Ag", "relative_intensity": null, "raman_active": true, "kinetic_energy": "O 82%", "motion": "bends P₂O₇ groups"}, {"frequency_cm-1": 263, "symmetry": "Ag", "relative_intensity": null, "raman_active": true, "kinetic_energy": "O 91%", "motion": "bends P₂O₇ groups"}, {"frequency_cm-1": 272, "symmetry": "Au", "relative_intensity": 3, "raman_active": false, "kinetic_energy": "O 53%, Cr 33%"}, {"frequency_cm-1": 276, "symmetry": "Ag", "relative_intensity": null, "raman_active": true, "kinetic_energy": "O 44%, Cr 42%"}, {"frequency_cm-1": 277, "symmetry": "Au", "relative_intensity": 2, "raman_active": false, "kinetic_energy": "O 82%", "motion": "bends P₂O₇ groups"}, {"frequency_cm-1": 331, "symmetry": "Au", "relative_intensity": 37, "raman_active": false, "kinetic_energy": "O 57%, Cr 41%"}, {"frequency_cm-1": 340, "symmetry": "Ag", "relative_intensity": null, "raman_active": true, "kinetic_energy": "O 70%, Cr 19%", "motion": "bends P₂O₇ groups"}, {"frequency_cm-1": 346, "symmetry": "Au", "relative_intensity": 6, "raman_active": false, "kinetic_energy": "O 78%", "motion": "bends P₂O₇ groups"}, {"frequency_cm-1": 347, "symmetry": "Ag", "relative_intensity": null, "raman_active": true, "kinetic_energy": "O 65%, Cr 26%", "motion": "bends P₂O₇ groups"}, {"frequency_cm-1": 364, "symmetry": "Ag", "relative_intensity": null, "raman_active": true, "kinetic_energy": "O 67%, Cr 17%, P 16%", "motion": "bends P₂O₇ groups"}, {"frequency_cm-1": 365, "symmetry": "Au", "relative_intensity": 0, "raman_active": false, "kinetic_energy": "O 66%, P 20%", "motion": "bends P₂O₇ groups"}, {"frequency_cm-1": 383, "symmetry": "Au", "relative_intensity": 0, "raman_active": false, "kinetic_energy": "O 96%", "motion": "bends P₂O₇ groups"}, {"frequency_cm-1": 391, "symmetry": "Ag", "relative_intensity": null, "raman_active": true, "kinetic_energy": "O 96%", "motion": "bends P₂O₇ groups"}, {"frequency_cm-1": 476, "symmetry": "Au", "relative_intensity": 4, "raman_active": false, "kinetic_energy": "O 90%", "motion": "bends P₂O₇ groups"}, {"frequency_cm-1": 477, "symmetry": "Ag", "relative_intensity": null, "raman_active": true, "kinetic_energy": "O 87%", "motion": "bends P₂O₇ groups"}, {"frequency_cm-1": 490, "symmetry": "Ag", "relative_intensity": null, "raman_active": true, "kinetic_energy": "O 79%, P 19%", "motion": "bends P₂O₇ groups"}, {"frequency_cm-1": 494, "symmetry": "Au", "relative_intensity": 7, "raman_active": false, "kinetic_energy": "O 78%, P 20%", "motion": "bends P₂O₇ groups"}, {"frequency_cm-1": 497, "symmetry": "Ag", "relative_intensity": null, "raman_active": true, "kinetic_energy": "O 82%, P 17%", "motion": "bends P₂O₇ groups"}, {"frequency_cm-1": 502, "symmetry": "Au", "relative_intensity": 11, "raman_active": false, "kinetic_energy": "O 81%, P 18%", "motion": "bends P₂O₇ groups"}, {"frequency_cm-1": 512, "symmetry": "Ag", "relative_intensity": null, "raman_active": true, "kinetic_energy": "O 73%, P 27%", "motion": "bends P₂O₇ groups"}, {"frequency_cm-1": 519, "symmetry": "Au", "relative_intensity": 1, "raman_active": false, "kinetic_energy": "O 74%, P 26%", "motion": "bends P₂O₇ groups"}, {"frequency_cm-1": 553, "symmetry": "Au", "relative_intensity": 14, "raman_active": false, "kinetic_energy": "O 71%, P 26%", "motion": "bends P₂O₇ groups"}, {"frequency_cm-1": 568, "symmetry": "Ag", "relative_intensity": null, "raman_active": true, "kinetic_energy": "O 72%, P 24%", "motion": "bends P₂O₇ groups"}, {"frequency_cm-1": 584, "symmetry": "Au", "relative_intensity": 63, "raman_active": false, "kinetic_energy": "O 61%, P 30%", "motion": "bends P₂O₇ groups"}, {"frequency_cm-1": 591, "symmetry": "Ag", "relative_intensity": null, "raman_active": true, "kinetic_energy": "O 62%, P 30%", "motion": "bends P₂O₇ groups"}, {"frequency_cm-1": 618, "symmetry": "Au", "relative_intensity": 1, "raman_active": false, "kinetic_energy": "O 87%", "motion": "bends P₂O₇ groups"}, {"frequency_cm-1": 619, "symmetry": "Ag", "relative_intensity": null, "raman_active": true, "kinetic_energy": "O 87%", "motion": "bends P₂O₇ groups"}, {"frequency_cm-1": 754, "symmetry": "Au", "relative_intensity": 20, "raman_active": false, "kinetic_energy": "O 51%, P 49%", "motion": "stretches P–O symmetrically"}, {"frequency_cm-1": 766, "symmetry": "Ag", "relative_intensity": null, "raman_active": true, "kinetic_energy": "O 57%, P 43%", "motion": "stretches P–O symmetrically"}, {"frequency_cm-1": 899, "symmetry": "Ag", "relative_intensity": null, "raman_active": true, "kinetic_energy": "O 78%, P 22%", "motion": "stretches P–O antisymmetrically"}, {"frequency_cm-1": 899, "symmetry": "Au", "relative_intensity": 70, "raman_active": false, "kinetic_energy": "O 78%, P 22%", "motion": "stretches P–O antisymmetrically"}, {"frequency_cm-1": 972, "symmetry": "Ag", "relative_intensity": null, "raman_active": true, "kinetic_energy": "O 95%", "motion": "stretches P–O"}, {"frequency_cm-1": 974, "symmetry": "Au", "relative_intensity": 19, "raman_active": false, "kinetic_energy": "O 93%", "motion": "stretches P–O"}, {"frequency_cm-1": 997, "symmetry": "Au", "relative_intensity": 81, "raman_active": false, "kinetic_energy": "O 74%, P 26%", "motion": "stretches P–O"}, {"frequency_cm-1": 1025, "symmetry": "Ag", "relative_intensity": null, "raman_active": true, "kinetic_energy": "O 65%, P 35%", "motion": "stretches P–O"}, {"frequency_cm-1": 1036, "symmetry": "Au", "relative_intensity": 42, "raman_active": false, "kinetic_energy": "O 67%, P 33%", "motion": "stretches P–O"}, {"frequency_cm-1": 1038, "symmetry": "Ag", "relative_intensity": null, "raman_active": true, "kinetic_energy": "O 68%, P 32%", "motion": "stretches P–O"}, {"frequency_cm-1": 1045, "symmetry": "Au", "relative_intensity": 100, "raman_active": false, "kinetic_energy": "O 60%, P 40%", "motion": "stretches P–O antisymmetrically"}, {"frequency_cm-1": 1054, "symmetry": "Ag", "relative_intensity": null, "raman_active": true, "kinetic_energy": "O 60%, P 40%", "motion": "stretches P–O antisymmetrically"}, {"frequency_cm-1": 1133, "symmetry": "Ag", "relative_intensity": null, "raman_active": true, "kinetic_energy": "O 58%, P 42%", "motion": "stretches P–O antisymmetrically"}, {"frequency_cm-1": 1135, "symmetry": "Au", "relative_intensity": 72, "raman_active": false, "kinetic_energy": "O 56%, P 44%", "motion": "stretches P–O antisymmetrically"}, {"frequency_cm-1": 1206, "symmetry": "Au", "relative_intensity": 85, "raman_active": false, "kinetic_energy": "O 58%, P 42%", "motion": "stretches P–O antisymmetrically"}, {"frequency_cm-1": 1209, "symmetry": "Ag", "relative_intensity": null, "raman_active": true, "kinetic_energy": "O 57%, P 43%", "motion": "stretches P–O antisymmetrically"}]}, "structure": {"cell": {"a": 5.367, "b": 7.342, "c": 7.6, "alpha": 76.58, "beta": 90.27, "gamma": 86.12}, "sites": [["Ba", "2i", 0.2225, 0.229, 0.4274], ["Cr", "2i", 0.205, 0.3509, 0.8999], ["P", "2i", 0.2763, 0.8231, 0.9021], ["P", "2i", 0.2866, 0.7352, 0.2896], ["O", "2i", 0.0644, 0.6118, 0.3006], ["O", "2i", 0.0682, 0.6868, 0.907], ["O", "2i", 0.2346, -0.0002, 0.759], ["O", "2i", 0.2644, 0.8818, 0.0956], ["O", "2i", 0.2749, 0.8469, 0.4332], ["O", "2i", 0.4673, 0.2806, 0.1014], ["O", "2i", 0.4664, 0.3831, 0.7032]], "relaxed_in": "r²SCAN+U (U = 1 eV on Cr)", "starting_structure": "a measured one from the Crystallography Open Database"}, "ground_state": {"method": "r²SCAN+U", "program": "dft", "energy_above_hull_meV_per_atom": 1, "magnetic_order": "antiferromagnetic"}, "notes_on_the_results": {"notes": ["The second strongest line, at 1206 cm⁻¹, is 85% as strong as the strongest, so a small error could make them change places.", "The Born charges, as means over directions and each element's atoms, are 2.80 for Ba, 2.20 for Cr, 3.49 for P and −1.71 for O. A line's dipole needn't follow from the mean Born charges, since their principal values run from 1.67 to 2.82 for Cr and from −2.83 to −1.03 for O."]}, "run_times": {"this_property": ["r²SCAN+U finite-difference Γ-point phonons with their ground state (44 atoms, 32 k-points, spin-polarised): 3.0 h on 16 vCPUs (AMD EPYC).", "r²SCAN+U single point with Berry-phase polarisation, 67 runs (44 atoms, 48 k-points, spin-polarised): 3.4 to 11 min each on 16 vCPUs, summing to 7.0 h.", "HSE06 single point (44 atoms, 8 k-points, spin-polarised): 11 min on 16 vCPUs (AMD EPYC).", "HSE06 DFPT permittivity and Born charges with their ground state (44 atoms, 8 k-points, spin-polarised): 29 min on 32 vCPUs (AMD EPYC).", "Together these used 180 vCPU-hours."]}}